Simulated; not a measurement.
{"formula": "In6GaSn2", "space_group": "C2/m", "property": "electric field gradients and quadrupole couplings", "method": {"name": "r²SCAN", "program": "dft", "known_error": "In our tests on 74 crystals, 83 quadrupole couplings of various elements lay typically 10% from the measured ones, and within 25% four times in five, though small ones can be far off."}, "notes": ["The gradients are for atoms at rest. Vzz is the tensor's principal value of largest size. A coupling is the size of eQVzz/h, for the isotope's tabulated quadrupole moment Q (Stone, IAEA, INDC(NDS)-0833, 2021). A site's number counts its element's sites in the structure's order.", "Spin–orbit coupling is left out, which can move the gradients at and beside In and Sn. In our tests it moved some heavy elements' by next to nothing, and Bi's in Bi₂Se₃ by over half.", "The remaining notes are on the crystal's structure and ground state.", "r²SCAN puts grey tin, the reference for Sn, about 0.1 eV per atom too far below white tin, the metal (against the real difference in Mehl et al., arXiv:2010.07168). So a metal's formation energy can be about 0.1 eV too high for each Sn atom, as our fit to measured intermetallics also finds, with a wide scatter. That changes its energy above the hull only where elemental Sn is a competing phase."], "caution": "Some of these results are doubtful; see the notes after them.", "structure": {"cell": {"a": 11.668, "b": 4.354, "c": 10.336, "beta": 117.05}, "sites": [["In", "4i", 0.0341, 0, 0.3298], ["In", "4i", 0.3421, 0, 0.4277], ["In", "4i", 0.3514, 0, 0.117], ["Ga", "2a", 0, 0, 0], ["Sn", "4i", 0.3252, 0, 0.806]], "relaxed_in": "r²SCAN", "starting_structure": "a calculated one from the Alexandria database"}, "values": {"sites": {"In1": {"Vzz_1e21_V_per_m2": 5.96, "asymmetry": 0.5, "isotope": "115In", "quadrupole_coupling_size_MHz": 111, "highest_NQR_line_MHz": 18.2}, "In2": {"Vzz_1e21_V_per_m2": 6.21, "asymmetry": 0.6, "isotope": "115In", "quadrupole_coupling_size_MHz": 116, "highest_NQR_line_MHz": 18.7}, "In3": {"Vzz_1e21_V_per_m2": -4.85, "asymmetry": 0.95, "isotope": "115In", "quadrupole_coupling_size_MHz": 90.5, "highest_NQR_line_MHz": 13.9}, "Ga": {"Vzz_1e21_V_per_m2": 3.98, "asymmetry": 0.02, "Vzz_axis": "at 81° to its shortest bond (to Sn)", "isotope": "69Ga", "quadrupole_coupling_size_MHz": 16.5, "highest_NQR_line_MHz": 8.23}, "Sn": {"Vzz_1e21_V_per_m2": 5.96, "asymmetry": 0.01}}}, "ground_state": {"method": "r²SCAN", "program": "dft", "energy_above_hull_meV_per_atom": 74, "magnetic_order": "none"}, "notes_on_the_results": {"notes": ["By Löwdin's projections, Ga's p orbital along the axis of Vzz holds 0.54 electrons, and the two across it 0.61 each on average. These counts move charge from anions to cations, so they compare only between sites with like neighbours, and to about 0.03 electron. In our tests an imbalance of under 0.2 electron followed the gradient poorly.", "At In1, In2, In3 and Sn, a coarser mesh of k-points may change the gradient by up to a quarter, or by 0.04 × 10²¹ V/m² where it is small.", "Where the asymmetry is near 1, Vzz's sign and axis say little.", "The remaining notes are on the crystal's structure and ground state.", "The crystal's relaxation moved far from the starting structure."]}, "run_times": {"this_property": ["r²SCAN single point with electric field gradients, 2 runs (9 atoms): 35 s (864 k-points) and 42 s (1,920 k-points) on 16 vCPUs (Intel Xeon).", "r²SCAN single point (9 atoms, 432 k-points): 20 s on 16 vCPUs (Intel Xeon).", "Together these used 26 vCPU-minutes."]}}